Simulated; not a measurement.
{"formula": "ThNF", "space_group": "R-3m", "property": "electronic permittivity and Born charges", "method": {"name": "HSE06 perturbation theory, with the ions held, on the structure from r²SCAN", "program": "dft", "known_error": "In our tests of HSE06 on 19 crystals without moments, the electronic permittivity was typically 2% from the measured one, and at worst 35% too low."}, "notes": ["The indices and the reflectance, at normal incidence, hold well below the gap and above the vibrations, and the polarisability is by Clausius and Mossotti's relation. A single permittivity is a mean over directions, and the single index and the reflectance follow from the mean electronic permittivity. The principal indices are listed lowest first, and the birefringence is their spread.", "Tensors have x along a and y in the plane of a and b, and a Born tensor is that of the atom at its site's listed position, with a row for each direction of the field.", "The structure's stability wasn't tested in HSE06.", "The values leave out spin–orbit coupling.", "The remaining notes are on the crystal's structure and ground state.", "The gap in r²SCAN is typically 20 to 30% too narrow, by our tests."], "values": {"electronic_permittivity": 4.64, "refractive_index": 2.15, "principal_refractive_indices": [1.989, 2.233, 2.233], "birefringence": 0.244, "reflectance_below_the_gap": 0.134, "electronic_polarisability_Å3_per_formula_unit": 6.17, "electronic_permittivity_tensor": [[4.98, 0, 0], [0, 4.98, 0], [0, 0, 3.96]], "born_charges_e": [{"site": "Th", "mean": 4.99, "tensor": [[5.29, 0, 0], [0, 5.29, 0], [0, 0, 4.41]]}, {"site": "N", "mean": -3.27, "tensor": [[-3.79, 0, 0], [0, -3.79, 0], [0, 0, -2.24]]}, {"site": "F", "mean": -1.72, "tensor": [[-1.49, 0, 0], [0, -1.49, 0], [0, 0, -2.17]]}]}, "structure": {"cell": {"a": 4.008, "c": 20.323}, "sites": [["Th", "6c", 0, 0, 0.2387], ["N", "6c", 0, 0, 0.1223], ["F", "6c", 0, 0, 0.3681]], "relaxed_in": "r²SCAN", "starting_structure": "a calculated one from the Materials Project"}, "ground_state": {"method": "r²SCAN", "program": "dft", "energy_above_hull_meV_per_atom": 0, "magnetic_order": "none"}, "run_times": {"this_property": ["HSE06 single point (6 atoms, 49 k-points): 5 s on 16 vCPUs (AMD EPYC).", "HSE06 DFPT permittivity and Born charges with their ground state (6 atoms, 49 k-points, further k-points of its own for the field's response): 27 s on 16 vCPUs (Intel Xeon).", "Together these used 8.5 vCPU-minutes."]}}